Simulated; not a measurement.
{"formula": "InGa3N4", "space_group": "P-43m", "property": "point defect", "of": {"defect": "interstitial H"}, "method": {"name": "DD-RSH-CAM supercell at one k-point, with the atoms held where r²SCAN left them after a search in PBEsol, and corrected for its size", "program": "VASP 6.6.1, with our DFT code for the band gap and the permittivities, and pydefect 0.10.1 for the correction", "known_error": "Hydrogen's levels were 0.13 eV from measured ones on average in eight semiconductors."}, "notes": ["Charges from +1 to −1 were calculated, in a supercell of 72 atoms whose images lie 10.3 Å apart. There, at one mean-value k-point, away from Γ, VASP relaxed ten defect structures with PBEsol, and then, with r²SCAN, the best at each charge that the defect held. A relaxation stops, often at its first step in the second functional, once it is predicted to gain under 4 meV more in the first or 8 meV in the second, and that gain is counted. One that runs out of steps may have up to 50 meV left. The size correction (after Kumagai and Oba) uses a static permittivity of 11.0.", "Only its likeliest places were calculated, so a lower one may have been missed. Only the nearest neighbours are listed, so longer bonds may be left out.", "A shallow level's depth isn't the hybrid's own, since the model takes its mass and permittivity from the study in r²SCAN.", "The remaining notes are on the crystal's structure and ground state.", "The gap in r²SCAN is typically 20 to 30% too narrow, by our tests."], "caution": "Some of these results are doubtful; see the notes after them.", "values": {"host_band_gap_eV": 2.39, "stable_charges": [1, 0], "transition_levels": [{"charges": "+1/0", "above_valence_band_eV": 2.38, "below_conduction_band_eV": 0.02, "kind": "shallow donor"}]}, "structure": {"cell": {"a": 4.623}, "sites": [["In", "1a", 0, 0, 0], ["Ga", "3c", 0, 0.5, 0.5], ["N", "4e", 0.2645, 0.2645, 0.2645]], "relaxed_in": "r²SCAN", "starting_structure": "a calculated one from the Alexandria database"}, "ground_state": {"method": "r²SCAN", "program": "our DFT code", "energy_above_hull_meV_per_atom": 55, "magnetic_order": "none"}, "notes_on_the_results": {"notes": ["VASP then ran DD-RSH-CAM on two of the defect's structures and on the perfect cell, with the atoms held. Those are the states that were stable in r²SCAN or might become so, and the hybrid hasn't tested any other charge. The valence-band top is the perfect cell's highest level, moved by r²SCAN's step from its k-point to the true top, and the gap of 2.4 eV is DD-RSH-CAM's by our DFT code. DD-RSH-CAM's share of exact exchange falls from 100% at short range to 16% at long range, which is the inverse of the crystal's electronic permittivity, and is half way between at 0.3 Å.", "As the Fermi level rises through the gap, the defect's charge goes from +1 to 0. (+1/0) is shallow: no deeper state of its electron was found, and a hydrogen-like model with a calculated band mass of 0.14 free-electron masses binds it by roughly 0.016 eV. No negative state was found to be stable in the gap.", "Counting from the valence-band top, the study from r²SCAN's energies, in HSE06's gap of 2.1 eV, has (+1/0) shallow, about 0.016 eV from the conduction-band bottom by a hydrogen-like model.", "At a charge of +1, it has 1 N at 1.04 Å.", "In DD-RSH-CAM some of the charge is in a band at a charge of 0, so that state is left out.", "These further numbers aren't settled. A state at a charge of 0 isn't counted, since some of the charge is in a band. If it is counted, then by DD-RSH-CAM's own states, at +1 and 0, (+1/0) lies 0.81 eV inside the conduction band. The energy of so spread an electron depends on the cell. At its one k-point, the perfect crystal's lowest empty level lies 1.32 eV above the conduction-band bottom, and the electron gains up to 0.31 eV by exchange with itself."]}, "run_times": {"this_property": ["Our DFT code, r²SCAN DFPT permittivity and Born charges with their ground state (8 atoms, 256 k-points, further k-points of its own for the field's response): 35 s on 4 vCPUs (AMD EPYC).", "Our DFT code, RPA@r²SCAN dielectric matrix at one q-point with its ground state (8 atoms, 4 k-points, 887 empty bands, 150 eV screening cutoff): 12 s on 4 vCPUs (Intel Xeon).", "Our DFT code, DD-RSH-CAM single point (8 atoms, 128 k-points): 10 s on 16 vCPUs (AMD EPYC).", "Our DFT code, r²SCAN single point (8 atoms, 5×5×5 k-mesh): 5 s on 4 vCPUs (Intel Xeon Platinum 8375C).", "Our DFT code, HSE06 single point (8 atoms, 128 k-points): 11 s on 16 vCPUs (AMD EPYC).", "Our DFT code, r²SCAN single point with band energies (8 atoms, 256 k-points, bands at 4 k-points): 3 s on 4 vCPUs (Intel Xeon 6975P-C).", "Our DFT code, r²SCAN DFPT Γ-point phonons, permittivity and Born charges with their ground state (8 atoms, 256 k-points, further k-points of its own for the field's response): 55 s on 4 vCPUs (Intel Xeon 6975P-C).", "pydefect, finite-size charge corrections, 11 runs: 2 s each on 4 vCPUs (AMD EPYC), summing to 22 s.", "Its runs, timed or not, include those on the perfect crystal, and the semilocal search for the defect's structures."]}}